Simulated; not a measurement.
{"formula": "Ti13Rh8Al9", "space_group": "R3m", "property": "magnetic moments under pressure", "method": {"name": "r²SCAN, from cells of slightly less and more volume with the shape and atoms relaxed, at 0 K", "program": "dft", "known_error": "In our tests of r²SCAN on three strongly magnetic metals, the net moment's fall with pressure was within 12% of the measured one in two of them, but three times too small in YFe₂, and in 29 crystals whose d ln m/d ln V was 1 or more, another meta-GGA found no magnetic order in half, and typically differed by a factor of two in the rest."}, "notes": ["The remaining notes are on the crystal's structure and ground state.", "r²SCAN can give a metal moments that are too large, or that the real one lacks, and can choose the wrong order."], "caution": "The crystal's structure or ground state is in some doubt; see the notes after the results.", "structure": {"cell": {"a": 8.664, "c": 21.33}, "sites": [["Ti", "3a", 0, 0, 0], ["Ti", "9b", 0.1239, 0.8761, 0.341], ["Ti", "9b", 0.1408, 0.8592, 0.6925], ["Ti", "9b", 0.1707, 0.8293, 0.8299], ["Ti", "9b", 0.1998, 0.8002, 0.2175], ["Rh", "3a", 0, 0, 0.1223], ["Rh", "3a", 0, 0, 0.6258], ["Rh", "9b", 0.1651, 0.8349, 0.9551], ["Rh", "9b", 0.1687, 0.8313, 0.4566], ["Al", "3a", 0, 0, 0.2414], ["Al", "3a", 0, 0, 0.4517], ["Al", "3a", 0, 0, 0.7768], ["Al", "9b", 0.1597, 0.8403, 0.0829], ["Al", "9b", 0.2096, 0.7904, 0.57]], "relaxed_in": "r²SCAN", "starting_structure": "a guess, made by putting other elements into another crystal's structure, and relaxing or resizing it with learned potentials"}, "values": {"log_moment_slope_with_log_volume": 1.33, "hydrostatic_bulk_modulus_GPa": 159}, "ground_state": {"method": "r²SCAN", "program": "dft", "energy_above_hull_meV_per_atom": 0, "magnetic_order": "ferrimagnetic", "kind_of_order_is_decided_in_this_method": false}, "notes_on_the_results": {"notes": ["With 2% less and more volume (steps of 0.02 in ln V), and the shape and atoms relaxed, in the same magnetic order, the pressure changes by +3.32 and −3.05 GPa, which is a bulk modulus of 159 GPa. Each 1% of volume changes a by 0.34% and c by 0.33%.", "The integral of the spin density's size, which is 0.25 μB per atom, changes by −2.65% when squeezed and by +2.68% when stretched, so d ln m/d ln V is 1.33. The net moment changes by −0.013 and +0.015 μB per formula unit.", "The remaining notes are on the crystal's structure and ground state.", "The magnetic order is undecided, since the lowest states are too close to rank with confidence.", "In its magnetic order, a distortion shifts atoms by up to 0.01 Å, which is averaged out in the structure that is given."]}, "run_times": {"this_property": ["r²SCAN relaxation in a fixed cell, 7 runs (30 atoms, 192 k-points, spin-polarised): from 3.9 min (2 steps) to 27 min (4 steps) on 16 vCPUs (Intel Xeon), summing to 90 min."]}}